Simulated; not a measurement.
{"formula": "KGaOS", "space_group": "Pmc2_1", "property": "relaxed structure and formation energy", "method": {"name": "r²SCAN", "program": "dft", "known_error": "On compounds other than oxides and halides in our tests, it missed measured formation enthalpies by 0.06 eV per atom and volumes by 1.6% on average. Its competing phases and elements may have used any of our builds. Put on one zero, their energies agreed within 0.13 meV per atom in nine of ten, but about one magnetic run in fifty ended in another state."}, "notes": ["A learned potential took the relaxation's first steps, and DFT finished it. No distortion of lower symmetry was looked for, except any that an order of spins or orbitals brings, so the crystal may be unstable against one.", "The hull is built from a list of measured and predicted phases of these elements, in the same method. Most of those were relaxed by a learned potential and then loosely by DFT, which in a few left the potential's cell as it was.", "Our list of phases has no other structure of this formula, so none was compared.", "The gap in r²SCAN is typically 20 to 30% too narrow, by our tests."], "values": {"formation_energy_eV_per_atom": -1.591, "energy_above_hull_meV_per_atom": 57, "cohesive_energy_eV_per_atom": 3.96, "band_gap_eV": 2.98, "gap_is_direct": false, "least_direct_gap_eV": 3.26, "density_g_per_cm3": 3.03, "volume_Å3_per_atom": 21.47, "magnetic_order": "none", "dimensions_of_bonding": 3, "is_polar": true, "nearest_neighbours_Å": {"Ga–O": 1.84, "Ga–S": 2.31, "K–O": 2.68}, "neighbours": {"K": "2 O at 2.68 Å (87° apart) and 3 S (1 at 3.01, 1 at 3.02 and 1 at 3.24 Å)", "Ga": "2 O at 1.84 and 1.86 Å (118° apart) and 2 S at 2.31 Å [GaO₂S₂ tetrahedron, angles 105 to 118°]", "O": "2 Ga at 1.84 and 1.86 Å (144° apart) and 2 K at 2.68 Å", "S": "2 Ga at 2.31 Å (106° apart) and 3 K (1 at 3.01, 1 at 3.02 and 1 at 3.24 Å)"}, "shortest_distances_of_other_pairs_Å": {"Ga–Ga": 3.52, "K–Ga": 3.53, "K–K": 3.7}, "lowest_mixture_of_other_formulas": [{"formula": "K3GaS3", "space_group": "P2_1/c", "share_of_atoms": 0.515, "formation_energy_eV_per_atom": -1.329, "structure_is_from": "Alexandria"}, {"formula": "KGa11O17", "space_group": "P6_3/mmc", "share_of_atoms": 0.426, "formation_energy_eV_per_atom": -2.089, "structure_is_by_analogy": true}, {"formula": "KGaS2", "space_group": "C2/c", "share_of_atoms": 0.059, "formation_energy_eV_per_atom": -1.246, "structure_is_from": "the Materials Project"}], "energy_above_that_mixture_meV_per_atom": 57}, "structure": {"cell": {"a": 3.697, "b": 7.707, "c": 6.029}, "sites": [["K", "2a", 0, 0.214, 0], ["Ga", "2b", 0.5, 0.3824, 0.4491], ["O", "2b", 0.5, 0.438, 0.149], ["S", "2a", 0, 0.2069, 0.5011]], "relaxed_in": "r²SCAN", "before_relaxation": {"source": "a calculated one from the Open Quantum Materials Database", "space_group": "Pmc2_1", "cell": {"a": 3.714, "b": 7.785, "c": 6.023}, "sites": [["K", "2a", 0, 0.1982, 0], ["Ga", "2b", 0.5, 0.3887, 0.4366], ["O", "2b", 0.5, 0.4244, 0.1272], ["S", "2a", 0, 0.2147, 0.5023]]}}, "notes_on_the_results": {"notes": ["Through its 2 O and 2 S, Ga shares corners with 4 Ga (Ga–O/S–Ga 106 to 144°). That count leaves out K.", "The formation energy is relative to bcc K, α-Ga, O₂ molecules and orthorhombic S₈.", "No moments survive from a start with parallel spins.", "The band gap is indirect, from the zone-boundary point k = (0.5, 0.5, 0) to Γ. The least direct gap lies at Γ. Here k is in the reciprocal axes of the conventional cell."]}, "run_times": {"relaxation_and_ground_state": ["The learned potential PET-MAD, first guess at the structure, which DFT may not use (8 atoms): 14 s on 4 vCPUs (AMD EPYC).", "r²SCAN single point, 2 runs (8 atoms): 11 s (240 k-points) and 17 s (48 k-points, spin-polarised) on 4 vCPUs (Intel Xeon).", "r²SCAN relaxation (8 atoms, 48 k-points, 4 steps): 12 s on 4 vCPUs (Intel Xeon).", "r²SCAN single point with band energies, 2 runs (8 atoms, 48 k-points): 8 s (bands at 88 k-points) and 10 s (bands at 8 k-points) on 4 vCPUs (Intel Xeon).", "Together these used 4.8 vCPU-minutes."]}}